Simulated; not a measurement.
{"formula": "ZrN", "space_group": "Fm-3m", "property": "the elastic constants, and the bulk, shear and Young's moduli, in a hybrid", "method": {"name": "small strains in a hybrid, starting from the crystal as relaxed in HSEsol", "program": "dft", "run_in": "HSEsol", "as_run": ["The DFT code strained the relaxed crystal in HSEsol. Its stresses are corrected for a coarse k-mesh by runs of r²SCAN. r²SCAN has next to no gap there, so that correction is rough."], "in_general": "The crystal is strained slightly along each independent direction, in the hybrid that relaxed it and its own magnetic order. Each cell's atoms are relaxed on a coarse k-mesh, and r²SCAN's change of stress on a fine one corrects for that, except in a magnetic or correlated insulator, or where a strain nearly closes r²SCAN's gap. The moduli are Hill's means at 0 K. The DFT code relaxes the crystal and each strained cell's atoms, and gives the stresses. Our own scripts combine them and fit the constants."}, "caution": "Some of these results are doubtful; see the notes after them.", "values": {"bulk_modulus_in_GPa": 289, "shear_modulus_in_GPa": 172, "Young's_modulus_in_GPa": 430}, "structure": {"cell": {"a": 4.536}, "sites": [["Zr", "4a", 0, 0, 0], ["N", "4b", 0.5, 0.5, 0.5]], "relaxed_in": "HSEsol", "starting_structure": "a measured one from the Crystallography Open Database"}, "notes_on_the_results": {"notes": ["The DFT code strained the relaxed crystal in HSEsol. Its stresses are corrected for a coarse k-mesh by runs of r²SCAN. r²SCAN has next to no gap there, so that correction is rough.", "Elastic constants in GPa (atoms relaxed under strains of about 2%): C₁₁ = 615, C₁₂ = 125, C₄₄ = 135.", "A polycrystal, by Hill's mean: bulk modulus 289 GPa, shear modulus 172 GPa, Young's modulus 430 GPa, Poisson's ratio 0.25.", "With 2,744 k-points on the coarse mesh in place of 1,728, the bulk and shear moduli are 289 and 170 GPa, and single strains' stiffnesses move by up to 2%.", "Held at the hybrid's lattice and not its own, and with its atoms relaxed, r²SCAN gives a bulk modulus of 303 GPa and a shear modulus of 170 GPa."], "on_the_method": {"caveats": ["With 2,744 k-points on the coarse mesh in place of 1,728, the bulk and shear moduli are 289 and 170 GPa, and single strains' stiffnesses move by up to 2%."]}}, "run_times": {"this_calculation": ["r²SCAN relaxation in a fixed cell for the elastic constants (2 atoms, 25×25×25 k-mesh, 1 step): 8 s on 4 vCPUs (AMD EPYC).", "r²SCAN relaxation in a fixed cell for the elastic constants, 2 runs (2 atoms, 25×25×25 k-mesh, 1 step): 8 to 21 s each on 16 vCPUs.", "HSEsol relaxation in a fixed cell for the elastic constants, 2 runs (2 atoms, 12×12×12 k-mesh, 1 step): 39 to 44 s each on 16 vCPUs (AMD EPYC).", "r²SCAN single point for the elastic constants, 6 runs (2 atoms): from 3 s (14×14×14 k-mesh) to 22 s (25×25×25 k-mesh) on 4 vCPUs, summing to 61 s.", "HSEsol single point for the elastic constants, 2 runs (2 atoms, 14×14×14 k-mesh): 81 s to 2.4 min each on 16 vCPUs.", "Together these used 95 vCPU-minutes."]}}